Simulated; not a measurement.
{"formula": "Hg2PBrCl", "space_group": "C2/m", "property": "point defect", "of": {"defect": "Br vacancy"}, "method": {"name": "HSE06 supercell at one k-point, with the atoms held where r²SCAN+rVV10 left them after a search in PBEsol, and corrected for its size", "program": "VASP 6.6.1, with our DFT code for the band gap and the permittivities, and pydefect 0.10.1 for the correction", "known_error": "Seven anion vacancies' levels were 0.5 eV from measured ones on average."}, "notes": ["Charges from +3 to −1 were calculated, in a supercell of 50 atoms whose images lie 11.2 Å apart. There, at one mean-value k-point, away from Γ, VASP relaxed 13 defect structures with PBEsol, and then, with r²SCAN+rVV10, the best at each charge that the defect held. A relaxation stops, often at its first step in the second functional, once it is predicted to gain under 4 meV more in the first or 8 meV in the second, and that gain is counted. One that runs out of steps may have up to 50 meV left. The size correction (after Kumagai and Oba) uses a static permittivity of 17 to 27 by axis.", "Only the nearest neighbours are listed, so longer bonds may be left out.", "The remaining notes are on the crystal's structure and ground state.", "The gap in r²SCAN+rVV10 is typically 20 to 30% too narrow, by our tests."], "values": {"host_band_gap_eV": 2.13, "stable_charges": [1, -1], "transition_levels": [{"charges": "+1/-1", "above_valence_band_eV": 2.0, "below_conduction_band_eV": 0.14}]}, "structure": {"cell": {"a": 8.857, "b": 8.064, "c": 7.735, "beta": 117.53}, "sites": [["Hg", "4e", 0.25, 0.25, 0], ["Hg", "4i", 0.2227, 0, 0.4266], ["P", "4i", 0.139, 0, 0.081], ["Br", "4h", 0, 0.2293, 0.5], ["Cl", "4i", 0.391, 0, 0.7826]], "relaxed_in": "r²SCAN+rVV10", "starting_structure": "a calculated one, made by putting other elements into a structure from the Materials Project or the Crystallography Open Database and relaxing it with the learned potential PET-OMat"}, "ground_state": {"method": "r²SCAN+rVV10", "program": "our DFT code", "energy_above_hull_meV_per_atom": 0, "magnetic_order": "none"}, "notes_on_the_results": {"notes": ["VASP then ran HSE06 on two of the defect's structures and on the perfect cell, with the atoms held. Those are the states that were stable in r²SCAN or might become so, and the hybrid hasn't tested any other charge. The valence-band top is the perfect cell's highest level, moved by r²SCAN's step from its k-point to the true top, and the gap of 2.1 eV is HSE06's by our DFT code. These values leave out spin–orbit coupling, which narrows the ground state's gap by 0.04 eV.", "As the Fermi level rises through the gap, the defect's charge goes from +1 to −1. (+1/−1) lies 2.00 eV above the valence-band top and 0.14 eV below the conduction-band bottom. It takes more than one electron at once (negative U), and there the charge 0 lies 0.13 eV higher by a hydrogen-like estimate.", "Counting from the valence-band top, the study from r²SCAN+rVV10's energies, in the same gap, has (+1/−1) at 1.77 eV.", "At a charge of +1, one Cl atom nearby moves 1.3 Å towards the site, and then has 2 Hg at 2.49 to 3.03 Å, while one other Cl atom moves 0.7 Å towards the site. At a charge of −1, one Hg atom nearby moves 1.9 Å towards the site, and then has 2 Cl at 2.86 to 3.47 Å, 2 Hg at 2.96 to 3.17 Å, 1 Br at 3.15 Å and 1 P at 3.23 Å."]}, "run_times": {"this_property": ["Our DFT code, r²SCAN single point, 2 runs (10 atoms): 13 s (45 k-points) and 25 s (175 k-points) on 4 vCPUs (Intel Xeon).", "Our DFT code, r²SCAN single point with band energies (10 atoms, 45 k-points, bands at 104 k-points): 10 s on 16 vCPUs (Intel Xeon).", "Our DFT code, r²SCAN single point with band energies, 3 runs (10 atoms): from 11 s (45 k-points, bands at 11 k-points) to 18 s (45 k-points, bands at 31 k-points) on 4 vCPUs (Intel Xeon), summing to 44 s.", "Our DFT code, HSE06 single point with band energies (10 atoms, 45 k-points, bands at 6 k-points): 82 s on 16 vCPUs (Intel Xeon).", "Our DFT code, r²SCAN DFPT Γ-point phonons, permittivity and Born charges with their ground state (10 atoms, 60 k-points, further k-points of its own for the field's response): 1.7 min on 16 vCPUs (Intel Xeon).", "Our DFT code, r²SCAN DFPT Γ-point phonons with their ground state (10 atoms, 245 k-points): 94 s on 16 vCPUs (Intel Xeon).", "pydefect, finite-size charge corrections, 17 runs: 2 to 3 s each on 4 vCPUs, summing to 37 s.", "Its runs, timed or not, include those on the perfect crystal, and the semilocal search for the defect's structures."]}}